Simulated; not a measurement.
{"formula": "CuFeSe2", "space_group": "P-42m", "property": "magnetocrystalline anisotropy and orbital moments", "method": {"name": "r²SCAN with spin–orbit coupling, in the projected form, by second variation, without the spins' canting", "program": "dft", "known_error": "On insulators with first-row d³ or high-spin d⁵ ions in our tests, it missed the measured anisotropy by up to 0.35 meV per magnetic atom. On eight of those in the DFT code, second variation missed by up to 0.13 meV, which was half of that crystal's measured value, and gave the wrong sign for one with a tiny anisotropy. r²SCAN has no unique form for spins that can tilt. On 60 random magnets with small cells, in the DFT code but with older PAW data and coarser k-meshes, the spin–orbit part in its multicollinear form, which we trust less, differed from the projected form's by a median of 21%, and had the other sign for 6."}, "notes": ["The anisotropy is for 0 K, and includes the dipolar energy. We haven't tested the orbital moments against measurements.", "The remaining notes are on the crystal's structure and ground state.", "A real form can lie above another if it is made at high pressure or temperature. DFT can also misrank two forms, as r²SCAN puts rutile above anatase, and hcp Co above bcc.", "r²SCAN's large moments can open a gap in a chalcogenide or pnictide of Fe, Co or Ni that is really a metal, as FeSe is, though a real gap may also be over twice as wide.", "r²SCAN can choose the wrong magnetic order, or give one to a crystal that really has none."], "caution": "Some of these results are doubtful; see the notes after them.", "values": {"anisotropy_constant_MJ_per_m3": -0.022, "anisotropy_energy_meV_per_magnetic_atom": -0.012, "easy_plane_at_right_angles_to": "c", "direction_is_clear_of_the_known_error": false, "orbital_moments_μB": {"spins along c": {"Fe": 0.069}, "spins along a": {"Fe": 0.07}}}, "structure": {"cell": {"a": 5.53, "c": 5.45}, "sites": [["Cu", "1a", 0, 0, 0], ["Cu", "1c", 0, 0, 0.5], ["Fe", "2e", 0.5, 0, 0], ["Se", "4n", 0.2599, 0.2599, 0.2549]], "relaxed_in": "r²SCAN", "starting_structure": "a measured one from the Crystallography Open Database"}, "ground_state": {"method": "r²SCAN", "program": "dft", "energy_above_hull_meV_per_atom": 25, "magnetic_order": "antiferromagnetic"}, "notes_on_the_results": {"notes": ["In the calculated order, spins are opposed in all of the Fe–Fe pairs at 3.91 Å and in all at 5.45 Å. The real crystal's pattern can be another.", "Spin–orbit coupling is added to the collinear state by second variation. In r²SCAN the spin moments within atomic spheres are Fe ±3.38 μB. Without spin–orbit coupling, and on a rough k-mesh, the gap is about 0.6 eV.", "The spins come out lying in the plane at right angles to c. Along c they cost 0.0116 meV per magnetic atom more, so K = −0.0223 MJ/m³, to within about 0.0051 from the k-points and their smearing. K is less than semilocal functionals usually miss by in an insulator, so which direction is easier isn't settled.", "In meV per magnetic atom, the energy along a less that along c is made of −0.0268 from spin–orbit coupling in second variation and +0.0151 from the dipolar fields between the atoms (without a sample's shape). Half the change in each element's spin–orbit energy is Cu −0.0906, Fe +0.0362, Se +0.0296. That splits what two elements cause together equally between them, and would add up to the first part if second order were exact.", "Orbital moments are means over a site's atoms, projected on orthogonalised (Löwdin) atomic orbitals, in second variation, and positive where parallel to the atom's spin.", "The elements' parts nearly cancel, so second variation may be far off a self-consistent result.", "The dipolar part is summed over the spin density of the run without spin–orbit coupling. It leaves out each atom's field on itself, taking an atom to be all the points that lie nearest to it. With touching spheres as the atoms, it would be +0.0156 meV per magnetic atom, in place of +0.0151.", "In its projected form, r²SCAN sees the spin density only along the direction that is being tested, so a tilt of the spins away from that direction has no exchange field. Symmetry lets the spins cant when they lie along some of these directions. The projected form leaves out the energy of that canting, which can exceed the whole anisotropy, and reverse its sign. Second variation in the multicollinear form, which includes canting but can also give an ion a false anisotropy, above all one of spin ½, would make the whole energy along a less that along c +0.0249 meV per magnetic atom, in place of −0.0116, and c the easiest direction.", "The finest k-mesh has 600 points, with a smearing of 0.05 eV. The directions are compared by their free energies at that smearing. The PAW data and the cutoff, of 561 eV, are the defaults of the DFT code.", "The remaining notes are on the crystal's structure and ground state.", "The crystal's relaxation began in space group P-42c with 16 atoms in the primitive cell, and ended within 0.03 Å of the higher symmetry of space group P-42m.", "The crystal lies 25 meV per atom above another structure of this formula, one from our own calculations in space group P-42m too but with its atoms arranged differently."]}, "run_times": {"this_property": ["r²SCAN single point (16 atoms, 75 k-points, spin-polarised): 56 s on 4 vCPUs (Intel Xeon).", "NumPy and SciPy, dipolar sum over the spin density: 21 s on 4 vCPUs (Intel Xeon).", "r²SCAN single point with force-theorem magnetic anisotropy, continued from the converged state, 2 runs (16 atoms, 75 k-points, 600-point k-mesh for the non-self-consistent bands, spin-polarised): 8.9 to 11 min each on 4 vCPUs (Intel Xeon).", "Together these used 84 vCPU-minutes."]}}